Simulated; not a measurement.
{"formula": "Mg3IrPd2", "space_group": "Cmmm", "property": "plasma frequency and Fermi velocity", "method": {"name": "r²SCAN", "program": "The DFT code and BoltzTraP2 26.3.1", "known_error": "In our tests on 28 metals, its plasma frequencies missed the measured ones by 13% in the median and were mostly too high, most of all in the magnets Fe and FeSn, at 1.7 and 2.6 times the measured."}, "notes": ["BoltzTraP2 interpolated the bands from 478 irreducible k-points. The sums over the Fermi surface are at 300 K, without spin–orbit coupling. The plasma frequency is Drude's, unscreened. All electrons are taken to have one mean free path λ, which isn't calculated. Correlations that make electrons heavier are left out."], "values": {"plasma_frequency_eV": 5.46, "rms_fermi_velocity_1e5_m_per_s": 8.79, "resistivity_times_mean_free_path_1e-16_ohm_m2": 15.5, "lowest_plasma_frequency_eV": 5.21, "highest_plasma_frequency_eV": 5.63, "resistivity_times_mean_free_path_along_best_axis_1e-16_ohm_m2": 14.7, "resistivity_times_mean_free_path_along_worst_axis_1e-16_ohm_m2": 16.9}, "structure": {"cell": {"a": 4.428, "b": 13.285, "c": 6.229}, "sites": [["Mg", "4k", 0, 0, 0.2435], ["Mg", "8n", 0, 0.3316, 0.2432], ["Ir", "4i", 0, 0.1659, 0], ["Pd", "2b", 0.5, 0, 0], ["Pd", "2c", 0.5, 0, 0.5], ["Pd", "4j", 0, 0.1649, 0.5]], "relaxed_in": "r²SCAN", "starting_structure": "a calculated one from the Alexandria database"}, "ground_state": {"method": "r²SCAN", "program": "dft", "energy_above_hull_meV_per_atom": 2, "magnetic_order": "none"}, "notes_on_the_results": {"notes": ["The plasma frequency is 5.63 eV along a, 5.52 along b and 5.21 along c, with a root mean square of 5.46. On their own k-mesh, these sums have 0.23 states per eV and atom at the Fermi level.", "The resistivity times λ is 14.7 × 10⁻¹⁶ Ω m² along a, 15.1 along b and 16.9 along c, with a harmonic mean of 15.5."]}, "run_times": {"this_property": ["r²SCAN single point with band energies, 5 runs (12 atoms, 270 k-points): from 12 s (bands at 192 k-points) to 18 s (bands at 320 k-points) on 16 vCPUs (AMD EPYC), summing to 73 s.", "BoltzTraP2, band interpolation and Boltzmann transport, 3 runs (12 atoms, 6 bands): from 14 s (83 irreducible k-points) to 17 s (478 irreducible k-points) on 4 vCPUs (AMD EPYC), summing to 48 s.", "Together these used 23 vCPU-minutes."]}}